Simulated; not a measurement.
{"formula": "CsPtSn2", "space_group": "Cmcm", "property": "Mössbauer parameters", "of": {"nucleus": "119Sn"}, "method": {"name": "r²SCAN", "program": "dft", "known_error": "In our tests its isomer shifts missed 27 measured ones by 0.12 mm/s on average, and its splittings were typically a quarter off, and too large for tin(II)."}, "notes": ["The parameters are for atoms at rest. Velocities are for the γ ray of 23.87 keV. The splitting has the sign of eQVzz, for the excited level's tabulated quadrupole moment Q of −132 mb (Stone, IAEA, INDC(NDS)-0833, 2021).", "The isomer shift is against CaSnO₃ or SnO₂, from the density at the nucleus by a straight line that is fitted to the measured shifts of 27 sites. How well it ranks similar crystals hasn't been tested.", "Spin–orbit coupling is left out, which can move the gradients at and beside Pt and Sn. In our tests it moved some heavy elements' by next to nothing, and Bi's in Bi₂Se₃ by over half."], "values": {"sites": {"Sn": {"isomer_shift_mm_per_s": 2.19, "quadrupole_splitting_mm_per_s": 0.16, "Vzz_1e21_V_per_m2": -1.83, "asymmetry": 0.42, "Vzz_axis": "along a"}}}, "structure": {"cell": {"a": 4.394, "b": 14.678, "c": 7.796}, "sites": [["Cs", "4c", 0, 0.0374, 0.25], ["Pt", "4c", 0, 0.7723, 0.25], ["Sn", "8f", 0, 0.3214, 0.0527]], "relaxed_in": "r²SCAN", "starting_structure": "a calculated one from the Alexandria database"}, "ground_state": {"method": "r²SCAN", "program": "dft", "energy_above_hull_meV_per_atom": 30, "magnetic_order": "none"}, "notes_on_the_results": {"notes": ["By Löwdin's projections, Sn's valence shell holds 1.50 s and 2.56 p electrons, of which the p orbital along the axis of Vzz holds 0.86 electrons, and the two across it 0.85 each on average. These counts move charge from anions to cations, so they compare only between sites with like neighbours, and to about 0.03 electron. In our tests an imbalance of under 0.2 electron followed the gradient poorly. In a few test crystals an s electron was worth about +3.6 mm/s of shift, and a p electron −0.4."]}, "run_times": {"this_property": ["r²SCAN single point with electric field gradients, 2 runs (8 atoms): 8 s (750 k-points) and 23 s (1,800 k-points) on 16 vCPUs.", "r²SCAN single point (8 atoms, 400 k-points): 60 s on 4 vCPUs (Intel Xeon).", "Together these used 12 vCPU-minutes."]}}